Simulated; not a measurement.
{"title": "On HfF₄(100) with one added HfF₄ unit, one Hf atom takes 1 Me₂amd in exchange for the surface's halide", "sort": "ligand exchange", "process": "A model of a step in thermal atomic layer etching. Materials and reagents are varied systematically, so this pair needn't be a known or workable etch.", "surface": "HfF₄(100) with one added HfF₄ unit. The reacting atom is the added Hf. As prepared it has 6 F as neighbours, of which 2 F are terminal. But the starting surface here is a rebuilt form that a search found, 0.09 eV below the prepared one in r²SCAN+rVV10, in which the Hf atom has 6 F as neighbours.", "notation": "Each energy is that of its equation's right side less the left, so it's negative where energy is released. What isn't in square brackets is a gas. Me₂amd is N,N'-dimethylacetamidinate.", "series": [{"series": "On fluorides and fluorinated surfaces, a metal atom takes 1 Me₂amd in exchange for the surface's halide", "what_changes": "the surface", "here": "HfF₄(100) with one added HfF₄ unit"}, {"series": "On surfaces of HfF₄, a metal atom takes 1 Me₂amd in exchange for the surface's halide", "what_changes": "the face or the site", "here": "HfF₄(100) with one added HfF₄ unit"}, {"series": "On HfF₄(100) with one added HfF₄ unit, one Hf atom takes 1 of an anionic ligand in exchange for the surface's halide", "what_changes": "the ligand", "here": "Me₂amd"}, {"series": "On HfF₄(100) with one added HfF₄ unit, one Hf atom takes one Me₂amd after another", "what_changes": "their number", "here": 1}], "method": {"slab": "The slab was cut from the crystal, at r²SCAN+rVV10's lattice, as a stoichiometric and nonpolar one whose ending the learned potential PET-MAD chose. Both its sides were relaxed in r²SCAN+rVV10 before its lowest atoms were held. One formula unit was then put on top, in the lowest place that the potential found, as a model of a rough surface. A search with that potential then led to a lower form of its top, which DFT confirmed and relaxed. For this record DFT relaxed all but the 54 held atoms of the slab's 165 (Hf₃₃F₁₃₂), in a periodic cell of 12.51 by 12.51 Å at 104° (1.52 nm²) that is 35 Å high.", "dft": "Plane-wave PAW DFT in our DFT code, with a cutoff of 570 eV (around which the plane waves fade out), the Γ point alone, Gaussian smearing of 0.02 eV and a dipole correction. Each gas is one molecule in a box, at the same cutoff. Structures were converged on r²SCAN+rVV10's own forces, to 0.03 eV/Å unless a doubt says otherwise, by our optimiser, in which a learned potential only chooses the next point. Each energy is then a single point with a search for lower electronic states, magnetic ones included. The values in HSE06-D3(BJ), rev-vdW-DF2, RPBE and ωB97M-V are such single points on r²SCAN+rVV10's structures, and not those methods' own minima or saddles. RPBE has no dispersion term, so can put a state that dispersion binds, as it does a large adsorbed molecule, far too high.", "search": "Each changed surface was searched with the potential PET-MAD-S 1.6, learned from r²SCAN without spin, with D3(BJ) added, in 144 to 480 relaxations from random starts, short hot dynamics, ligands placed anew and hops of anions. Only forms in which every ligand is whole and bonded to the reacting atom, and no other metal atom has moved by over 1.6 Å, were counted. Those counts include a deeper search, from new starts and with more moves of anions, for the surface without its Hf atom and 4 F. The vacancy was also searched without the limit on moves, which gained 0.1 eV at most. More starts were then made from these states' forms and their relatives' (with other ligands, or more or fewer, on this slab or a like one), and most were first relaxed and ranked with a second learned potential. Such a start led DFT to the given form of [the starting surface]. This record's counts and times leave out that ranking, and the starts that weren't kept. Molecules' shapes and spins were searched with the learned potential OrbMol-v2. DFT relaxed the lowest one or few of each, and its own lowest is given. A lower form may exist.", "crystal": "The bulk crystal is HfF₄ in the space group C2/c, relaxed in r²SCAN+rVV10, with a 3×3×4 mesh of k-points."}, "known_errors": ["This sort missed our check against the temperatures at which chlorosilanes and TiCl₄ begin to etch fluoride powders, which tests only an order. Over 17 cases, the energy of an atom's whole removal from one flat face in r²SCAN+rVV10 put 28 of 38 like pairs (74%) in the measured order, where the mark was 75% and chance gives 50%. Those cases rest on seven slabs, and no other ligand or sort of surface was tested.", "A search with twice the effort and another seed led DFT to a form of one of the changed surfaces over 0.1 eV lower in 11 of 46 repeated cases (by up to 1.33 eV). Those repeats were made without any deeper search. On halides, slabs with 1.5 to 2.1 times the atoms changed 12 cases' energies by 0.076 eV on average (2.1% of their mean size), and by at most 0.22. VASP, on the same structures and where it found the same total moments, changed 26 cases' energies by 0.035 eV on average (1.3% of their mean size), and by at most 0.18. A finer k-mesh changed 24 cases' energies by 0.007 eV on average (0.2% of their mean size), and by at most 0.08.", "With two or more ligands on the atom, one search alone can miss a far lower form. ", "Molecules and crystals passed our check of the changes between like cases, against measured or tabulated enthalpies, which include the vibrations that these energies lack. r²SCAN+rVV10's mean errors, with their shares of the enthalpies' mean size, were 0.17 eV (5%) for 19 sublimations of halides, 0.10 eV (9%) for 13 gaseous dimers and adducts, 0.31 eV (33%) for 9 gas reactions that each exchange two to four F for Cl (half of it from InF₃ alone) and 0.33 eV (35%) for 4 reactions that form gaseous acetylacetonates. In the first two groups its values mostly lie above the enthalpies. On r²SCAN+rVV10's structures the four shares were 4, 8, 50 and 52% in HSE06-D3(BJ); 11, 10, 39 and 46% in rev-vdW-DF2; 43, 42, 41 and 53% in RPBE; 4, 5, 35 and 24% in ωB97M-V.", "Energies are electronic ones, extrapolated to no smearing, with no zero-point, thermal or entropy terms and no spin–orbit coupling. They hold for this slab and coverage, and the slab's size wasn't varied for this case.", "These are differences between minima. No barrier was calculated, nor any decomposition of the ligands, and each gas is the one written molecule, though some would condense or form larger ones."], "values": [{"quantity": "energy to take up the last ligand from its acid", "definition": "[the starting surface] + H(Me₂amd) → [the surface with 1 Me₂amd on its Hf atom and 1 F fewer] + HF", "eV": {"r²SCAN+rVV10": -0.51, "HSE06-D3(BJ)": -0.77, "rev-vdW-DF2": -0.62, "RPBE": -0.43, "ωB97M-V": -0.57}, "agreement": "The 4 methods with dispersion agree on the sign, and span 0.26 eV, or 51% of r²SCAN+rVV10's value. RPBE, without dispersion, has the same sign as r²SCAN+rVV10."}, {"quantity": "energy for the atom to leave with its ligands", "definition": "[the surface with 1 Me₂amd on its Hf atom and 1 F fewer] → [the surface without its Hf atom and 4 F] + HfF₃(Me₂amd)", "eV": {"r²SCAN+rVV10": 2.92, "HSE06-D3(BJ)": 2.51, "rev-vdW-DF2": 2.13, "RPBE": 0.1, "ωB97M-V": 2.98}, "agreement": "The 4 methods with dispersion agree on the sign, and span 0.85 eV, or 29% of r²SCAN+rVV10's value. RPBE, without dispersion, has the same sign as r²SCAN+rVV10."}, {"quantity": "energy for the atom to leave as its plain halide", "definition": "[the starting surface] → [the surface without its Hf atom and 4 F] + HfF₄", "eV": {"r²SCAN+rVV10": 2.21, "HSE06-D3(BJ)": 1.61, "rev-vdW-DF2": 1.27, "RPBE": -0.78, "ωB97M-V": 2.27}, "agreement": "The 4 methods with dispersion agree on the sign, and span 1.00 eV, or 45% of r²SCAN+rVV10's value. RPBE, without dispersion, has the opposite sign to r²SCAN+rVV10."}, {"quantity": "energy of the whole removal from this site", "definition": "[the starting surface] + H(Me₂amd) → [the surface without its Hf atom and 4 F] + HfF₃(Me₂amd) + HF", "eV": {"r²SCAN+rVV10": 2.41, "HSE06-D3(BJ)": 1.74, "rev-vdW-DF2": 1.51, "RPBE": -0.33, "ωB97M-V": 2.41}, "agreement": "The 4 methods with dispersion agree on the sign, and span 0.90 eV, or 37% of r²SCAN+rVV10's value. RPBE, without dispersion, has the opposite sign to r²SCAN+rVV10."}, {"quantity": "energy of the whole removal from the bulk crystal", "definition": "[one Hf atom's share of the bulk crystal] + H(Me₂amd) → HfF₃(Me₂amd) + HF", "eV": {"r²SCAN+rVV10": 2.92, "HSE06-D3(BJ)": 2.52, "rev-vdW-DF2": 2.22, "RPBE": 0.94, "ωB97M-V": 2.92}, "agreement": "The 4 methods with dispersion agree on the sign, and span 0.70 eV, or 24% of r²SCAN+rVV10's value. RPBE, without dispersion, has the same sign as r²SCAN+rVV10."}], "notes": ["HSE06-D3(BJ), rev-vdW-DF2 and above all RPBE put the prepared surface below the rebuilt one, which shifts their values wherever only one side is rebuilt."], "states": {"about": "All of these are r²SCAN+rVV10's, unless a key names another method. An atom's number is its place in the cell, and a bonded neighbour is any atom within about 1.3 times the sum of the covalent radii. A slab's gap and edges are those of the whole thin slab at its k-points, surface states and underside included, so they aren't the material's own. Where a molecule has no bound empty level, its LUMO is a state of its box. The dipole is the whole cell's, and is positive where its positive end is on top. Numbers differ from state to state. Positions are those of the reacting atom, its ligands and their bonded neighbours, or of the atoms around a vacancy, with the vacuum along +z.", "each": [{"state": "the starting surface", "formula": "Hf₃₃F₁₃₂", "other_starts_relaxed_by_dft_lie_higher_by_eV": [0.09], "bonded_neighbours_Å": {"Hf161": "F165 1.88, F150 1.98, F163 2.03, F162 2.05, F144 2.06, F164 2.07"}, "bonds_that_tie_it_to_the_surface_Å": {"Hf161": [1.98, 2.03, 2.05, 2.06, 2.07]}, "bader_charges_e": {"Hf161": 2.91}, "gap_eV": {"r²SCAN+rVV10": 5.83, "HSE06-D3(BJ)": 7.43}, "band_edges_from_the_vacuum_eV": {"r²SCAN+rVV10": {"highest_filled": -10.15, "lowest_empty": -4.32}, "HSE06-D3(BJ)": {"highest_filled": -11.32, "lowest_empty": -3.89}}, "dipole_e_Å": 0.37, "positions_Å": "F144 2.66 -0.51 17.29; F150 2.11 -2.61 18.68; Hf161 2.89 -0.89 19.29; F162 3.44 1.08 19.09; F163 0.98 -0.21 19.30; F164 4.79 -1.47 18.71; F165 3.14 -1.11 21.14"}, {"state": "the surface with 1 Me₂amd on its Hf atom and 1 F fewer", "formula": "Hf₃₃C₄H₉N₂F₁₃₁", "other_starts_relaxed_by_dft_lie_higher_by_eV": [0.04, 0.27, 0.37], "bonded_neighbours_Å": {"Hf161": "F162 1.90, F150 2.11, F163 2.17, F144 2.19, F164 2.27, N169 2.13, N165 2.13, C167 2.57"}, "bonds_that_tie_it_to_the_surface_Å": {"Hf161": [2.11, 2.17, 2.19, 2.27]}, "ligands'_bonds_to_metal_atoms_Å": ["Me₂amd: N165–Hf161 2.13, C167–Hf161 2.57, N169–Hf161 2.13"], "rise_from_its_starting_place_Å": 0.5, "bader_charges_e": {"Hf161": 2.79, "N165": -1.34, "N169": -1.34, "sum over the ligands": -0.44}, "gap_eV": {"r²SCAN+rVV10": 2.05, "HSE06-D3(BJ)": 3.06}, "band_edges_from_the_vacuum_eV": {"r²SCAN+rVV10": {"highest_filled": -5.91, "lowest_empty": -3.85}, "HSE06-D3(BJ)": {"highest_filled": -6.5, "lowest_empty": -3.44}}, "dipole_e_Å": 0.78, "positions_Å": "F144 3.35 0.64 18.42; F150 2.22 -2.21 18.20; Hf161 2.92 -1.01 19.79; F162 3.58 0.29 21.00; F163 1.03 -0.10 19.24; F164 4.88 -1.52 18.77; N165 3.60 -2.70 20.90; C166 4.67 -3.67 20.99; C167 2.39 -2.94 21.40; C168 2.03 -4.21 22.09; N169 1.56 -1.94 21.14; C170 0.17 -1.91 21.56; H171 5.55 -3.27 20.49; H172 4.95 -3.87 22.03; H173 4.41 -4.61 20.51; H174 2.78 -4.47 22.83; H175 1.05 -4.15 22.56; H176 2.01 -5.01 21.34; H177 0.10 -1.84 22.65; H178 -0.31 -1.03 21.14; H179 -0.38 -2.79 21.23"}, {"state": "H(Me₂amd)", "formula": "C₄H₁₀N₂", "other_starts_relaxed_by_dft_lie_higher_by_eV": [0.05], "bonded_neighbours_Å": {"H1": "N2 1.00"}, "bader_charges_e": {"H1": 0.39, "N6": -1.24}}, {"state": "HF", "formula": "HF", "bonded_neighbours_Å": {"H1": "F2 0.92"}, "bader_charges_e": {"H1": 0.72, "F2": -0.72}}, {"state": "the surface without its Hf atom and 4 F", "formula": "Hf₃₂F₁₂₈", "other_starts_relaxed_by_dft_lie_higher_by_eV": [0.29], "bonded_neighbours_Å": {"F144": "Hf24 1.88", "F149": "Hf32 1.87", "F160": "Hf29 1.87", "Hf24": "F144 1.88, F145 1.91, F123 2.11, F118 2.12, F132 2.16, F117 2.19, F133 2.23", "Hf25": "F143 1.87, F133 2.01, F119 2.02, F110 2.02, F124 2.04, F116 2.11", "Hf32": "F149 1.87, F111 2.06, F138 2.06, F135 2.07, F115 2.09, F140 2.13, F137 2.18", "Hf27": "8 F at 2.06 to 2.13"}, "gap_eV": {"r²SCAN+rVV10": 6.04, "HSE06-D3(BJ)": 7.61}, "dipole_e_Å": 0.0, "positions_Å": "Hf24 2.93 2.69 17.87; Hf25 -0.49 0.46 17.83; Hf27 2.47 -0.37 15.09; Hf32 2.19 -4.04 16.97; F144 3.65 1.93 19.43; F149 2.15 -3.84 18.83; F160 5.85 -2.02 18.85"}, {"state": "HfF₃(Me₂amd)", "formula": "HfC₄H₉N₂F₃", "bonded_neighbours_Å": {"Hf1": "F3 1.90, F2 1.90, F4 1.92, N5 2.16, N9 2.23, C7 2.65"}, "bader_charges_e": {"Hf1": 2.73, "F2": -0.71, "F3": -0.71, "F4": -0.72, "N5": -1.36, "N9": -1.36}, "homo_lumo_gap_eV": {"r²SCAN+rVV10": 4.19, "HSE06-D3(BJ)": 5.16}, "positions_Å": "Hf1 10.73 8.81 8.84; F2 11.01 8.86 10.72; F3 11.46 7.26 8.01; F4 11.91 10.19 8.23; N5 9.14 9.92 7.88; C6 8.92 11.10 7.09; C7 8.17 9.07 8.23; C8 6.75 9.27 7.82; N9 8.63 8.06 8.95; C10 7.80 7.00 9.46; H11 8.49 10.87 6.11; H12 8.24 11.81 7.59; H13 9.87 11.60 6.94; H14 6.10 8.49 8.20; H15 6.39 10.24 8.18; H16 6.67 9.30 6.73; H17 7.37 6.39 8.65; H18 6.98 7.37 10.08; H19 8.40 6.34 10.07"}, {"state": "HfF₄", "formula": "HfF₄", "bonded_neighbours_Å": {"Hf1": "F5 1.89, F2 1.89, F4 1.89, F3 1.89"}, "bader_charges_e": {"Hf1": 2.78, "F5": -0.69}}]}, "run_times": ["r²SCAN+rVV10 relaxation in our DFT code, with the learned potential PET-MAD choosing the steps, 10 runs (160 to 179 atoms): 95 to 547 s each on 16 vCPUs (AMD EPYC, AMD EPYC 9755, Intel Xeon).", "r²SCAN+rVV10 single point in our DFT code, with a search for lower electronic states, 10 runs (160 to 179 atoms): 277 to 812 s each on 16 vCPUs (AMD EPYC, AMD EPYC 9755, Intel Xeon).", "search for low forms with the learned potential PET-MAD and D3(BJ), 5 runs (160 to 179 atoms): 2,197 to 6,063 s each on 16 vCPUs (AMD EPYC, Intel Xeon).", "search for low forms with the learned potential PET-MAD and D3(BJ) (165 atoms): 3,298 s on 32 vCPUs (AMD EPYC).", "rev-vdW-DF2 single point in our DFT code, with a search for lower electronic states, 4 runs (160 to 179 atoms): 113 to 382 s each on 16 vCPUs (AMD EPYC, AMD EPYC 9755, Intel Xeon).", "RPBE single point in our DFT code, with a search for lower electronic states, 4 runs (160 to 179 atoms): 76 to 244 s each on 16 vCPUs (AMD EPYC, AMD EPYC 9755).", "HSE06-D3(BJ) single point in our DFT code, with a search for lower electronic states, 2 runs (165 to 179 atoms): 26 to 43 s each on one H100.", "ωB97M-V single point in our DFT code, with a search for lower electronic states, 2 runs (165 to 179 atoms): 83 to 86 s each on one H100.", "search for a molecule's low forms with the learned potential OrbMol-v2, 4 runs (2 to 19 atoms): 16 to 80 s each on 8 vCPUs (AMD EPYC, Intel Xeon).", "r²SCAN+rVV10 relaxation of a molecule in our DFT code, with the learned potential OrbMol-v2 choosing the steps, 5 runs (2 to 19 atoms): 12 to 78 s each on 16 vCPUs (AMD EPYC).", "r²SCAN+rVV10 single point of a molecule in our DFT code, with a search for lower electronic states, 4 runs (2 to 16 atoms): 32 to 57 s each on 8 vCPUs (AMD EPYC).", "rev-vdW-DF2 single point of a molecule in our DFT code, with a search for lower electronic states, 3 runs (2 to 16 atoms): 18 to 47 s each on 8 vCPUs (AMD EPYC).", "RPBE single point of a molecule in our DFT code, with a search for lower electronic states, 3 runs (2 to 16 atoms): 9 to 29 s each on 8 vCPUs (AMD EPYC).", "HSE06-D3(BJ) single point of a molecule in our DFT code, with a search for lower electronic states (16 atoms): 27 s on 16 vCPUs (AMD EPYC).", "ωB97M-V single point of a molecule in our DFT code, with a search for lower electronic states (16 atoms): 129 s on 16 vCPUs (AMD EPYC).", "HSE06-D3(BJ) single point of a molecule in our DFT code, with a search for lower electronic states (2 atoms): 19 s on 8 vCPUs (AMD EPYC).", "ωB97M-V single point of a molecule in our DFT code, with a search for lower electronic states (2 atoms): 66 s on 8 vCPUs (AMD EPYC).", "HSE06-D3(BJ) single point in our DFT code, with a search for lower electronic states, 2 runs (160 atoms): 26 to 27 s each on one H200.", "ωB97M-V single point in our DFT code, with a search for lower electronic states, 2 runs (160 atoms): 71 to 72 s each on one H200.", "r²SCAN+rVV10 single point of a molecule in our DFT code, with a search for lower electronic states (19 atoms): 91 s on 16 vCPUs (AMD EPYC).", "rev-vdW-DF2 single point of a molecule in our DFT code, with a search for lower electronic states (19 atoms): 46 s on 16 vCPUs (AMD EPYC).", "RPBE single point of a molecule in our DFT code, with a search for lower electronic states (19 atoms): 51 s on 16 vCPUs (AMD EPYC).", "HSE06-D3(BJ) single point of a molecule in our DFT code, with a search for lower electronic states, 2 runs (5 to 19 atoms): 11 to 15 s each on one H200.", "ωB97M-V single point of a molecule in our DFT code, with a search for lower electronic states (19 atoms): 29 s on one H200.", "ωB97M-V single point of a molecule in our DFT code, with a search for lower electronic states (5 atoms): 17 s on one H100.", "r²SCAN+rVV10 single point of the bulk crystal in our DFT code, with a search for lower electronic states (30 atoms): 32 s on 16 vCPUs (AMD EPYC).", "rev-vdW-DF2 single point of the bulk crystal in our DFT code, with a search for lower electronic states (30 atoms): 13 s on 16 vCPUs (AMD EPYC).", "RPBE single point of the bulk crystal in our DFT code, with a search for lower electronic states (30 atoms): 12 s on 16 vCPUs (AMD EPYC).", "HSE06-D3(BJ) single point of the bulk crystal in our DFT code, with a search for lower electronic states (30 atoms): 26 s on one H200.", "ωB97M-V single point of the bulk crystal in our DFT code, with a search for lower electronic states (30 atoms): 43 s on one H200."]}